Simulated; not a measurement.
{"formula": "Ba2ZnHfSe5", "space_group": "Cmc2_1", "property": "orbital make-up of the electronic states", "method": {"name": "r²SCAN+rVV10, with Löwdin's projections of the states", "program": "our DFT code", "known_error": "In our tests on 61 crystals, our DFT code and VASP agreed within 0.05 eV on a centre and 1 point on a share nine times in ten, but another choice of orbitals often changes a share by 10 to 60% of itself, and typically moves a centre by 0.1 eV, or by 0.3 for an early metal's d and 0.7 for a metal's p."}, "notes": ["Our DFT code projects the states on free atoms' orbitals, made orthogonal by Löwdin's method, and our own script averages over energy, so counts and shares are approximate.", "A shell's centre is the mean energy of the middle 80% of its filled states, over all its element's atoms, and its marks are the means around their 10% and 90% points. Its count includes its share of the bonds, so a formally empty shell has one too.", "In our tests against measurement (in arXiv:1505.05245 and arXiv:2007.11150), r²SCAN put the d states of Zn and Cd 1.6 to 3.2 eV too high.", "Energies are from the valence-band top, and states are counted down to −17 eV. A shell may have gaps between its marks, so its centre is a mean and needn't be a level. Weight in a distant band can pull a mark far out, and the centre too.", "The shares of the highest filled and the lowest empty state are means over any states that are degenerate with them. Those within 0.3 eV can differ, since a flatter band nearby can outweigh that state.", "The rest of the states lies in shells that aren't named, such as most elements' outer s, or in no orbital, as between the atoms. Most metals' empty p shells aren't projected on, so their neighbours' counts and shares take in part of that weight.", "The empty d shell of Ba is projected on for the shares, and not for the counts.", "The d shell of Ba is wide enough to take in part of the neighbours' states, so its weight in the filled states can be too high.", "These states are calculated without spin–orbit coupling, which would split Ba 5p, Hf 5d and Se 4p."], "caution": "The crystal's structure or ground state is in some doubt; see the notes after the results.", "structure": {"cell": {"a": 4.105, "b": 18.582, "c": 13.037}, "sites": [["Ba", "4a", 0, 0.1139, 0], ["Ba", "4a", 0, 0.1268, 0.3773], ["Zn", "4a", 0, 0.4418, 0.2464], ["Hf", "4a", 0, 0.2077, 0.6736], ["Se", "4a", 0, 0.0614, 0.6432], ["Se", "4a", 0, 0.2886, 0.0381], ["Se", "4a", 0, 0.305, 0.3138], ["Se", "4a", 0, 0.3469, 0.6855], ["Se", "4a", 0, 0.4995, 0.4084]], "relaxed_in": "r²SCAN+rVV10", "starting_structure": "a calculated one from the Alexandria database"}, "values": {"filled_shells": {"Ba 5p": {"electrons_per_atom": 6.0, "centre_eV": -12.36, "lower_mark_eV": -13.2, "upper_mark_eV": -11.3}, "Zn 3d": {"electrons_per_atom": 10.0, "centre_eV": -6.32, "lower_mark_eV": -6.5, "upper_mark_eV": -6.1}, "Hf 5d": {"electrons_per_atom": 2.6, "centre_eV": null, "lower_mark_eV": null, "upper_mark_eV": -1.5}, "Se 4p": {"electrons_per_atom": 5.1, "centre_eV": -2.0, "lower_mark_eV": -4.0, "upper_mark_eV": -0.6}}, "shares_within_0.3_eV_of_the_valence_band_top_percent": {"Se 4p": 90, "Ba 5d": 4, "Zn 3d": 2, "Hf 5d": 1, "the rest": 3}, "shares_within_0.3_eV_of_the_conduction_band_bottom_percent": {"Hf 5d": 67, "Ba 5d": 12, "Se 4p": 9, "the rest": 11}, "shares_of_the_highest_filled_state_percent": {"Se 4p": 91, "Ba 5d": 4, "Zn 3d": 2, "the rest": 2}, "shares_of_the_lowest_empty_state_percent": {"Hf 5d": 65, "Ba 5d": 18, "Se 4p": 6, "the rest": 11}}, "ground_state": {"method": "r²SCAN+rVV10", "program": "our DFT code", "energy_above_hull_meV_per_atom": 29, "magnetic_order": "none"}, "notes_on_the_results": {"notes": ["Part of Hf 5d lies far down, among the s bands, which pull its lower mark down to −10.6 eV, and can pull its centre too, which comes out at −3.34 eV, so neither is given as a value.", "The highest energy at which Ba 5p holds most of the states is −11.98 eV, with no empty range between that and the next filled states.", "The remaining notes are on the crystal's structure and ground state.", "At its size, the gap in r²SCAN+rVV10 is typically 20 to 40% too narrow, by our tests, and can be under half the real one."]}, "run_times": {"this_property": ["Our DFT code, r²SCAN+rVV10 single point with density of states, 2 runs (18 atoms, 147 k-points, 980-point k-mesh for the density of states): 3.6 to 8.1 min each on 16 vCPUs.", "Of these, the runs added for the analysis of the shells (methods run: r²SCAN+rVV10) used 2.2 vCPU-hours.", "Of these, the runs added for the analysis of the band edges (methods run: r²SCAN+rVV10) used 58 vCPU-minutes.", "A calculation may also rest on runs that weren't added for it."]}}